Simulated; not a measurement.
{"formula": "ZrMn6Ge5Sb", "space_group": "P-6m2", "property": "electric field gradients and quadrupole couplings", "method": {"name": "r²SCAN", "program": "dft", "known_error": "In our tests on 74 crystals, none a known magnet or with a U, 83 quadrupole couplings lay typically 10% from the measured ones, but small ones can be far off, and in four salts with nearly degenerate d orbitals Fe's Mössbauer splittings were mostly 1.6 to 3 times too large."}, "notes": ["The gradients are for atoms at rest. Vzz is the tensor's principal value of largest size. A coupling is the size of eQVzz/h, for the isotope's tabulated quadrupole moment Q (Stone, IAEA, INDC(NDS)-0833, 2021). A site's number counts its element's sites in the structure's order.", "Spin–orbit coupling is left out, which can move the gradients at and beside Sb. In our tests it moved some heavy elements' by next to nothing, and Bi's in Bi₂Se₃ by over half.", "The gradients are those of the magnetic state, whose order, uneven filling of the orbitals or slight distortion can give a site a gradient or an asymmetry that the structure's symmetry forbids. Where it makes a site's atoms differ, the largest is given. An NQR line leaves out the hyperfine field of that order, which would split it.", "The remaining notes are on the crystal's structure and ground state.", "r²SCAN can give a metal moments that are too large, or that the real one lacks, and can choose the wrong order."], "caution": "The crystal's structure or ground state is in some doubt; see the notes after the results.", "values": {"sites": {"Zr": {"Vzz_1e21_V_per_m2": -1.75, "asymmetry": 0.0, "isotope": "91Zr", "quadrupole_coupling_size_MHz": 7.46, "highest_NQR_line_MHz": 2.24}, "Mn": {"Vzz_1e21_V_per_m2": -4.23, "asymmetry": 0.21, "isotope": "55Mn", "quadrupole_coupling_size_MHz": 33.8, "highest_NQR_line_MHz": 10.0}, "Ge1": {"Vzz_1e21_V_per_m2": -10.5, "asymmetry": 0.0, "isotope": "73Ge", "quadrupole_coupling_size_MHz": 49.8, "highest_NQR_line_MHz": 8.3}, "Ge2": {"Vzz_1e21_V_per_m2": -15.8, "asymmetry": 0.0, "isotope": "73Ge", "quadrupole_coupling_size_MHz": 75.1, "highest_NQR_line_MHz": 12.5}, "Ge3": {"Vzz_1e21_V_per_m2": -9.88, "asymmetry": 0.0, "isotope": "73Ge", "quadrupole_coupling_size_MHz": 46.8, "highest_NQR_line_MHz": 7.81}, "Ge4": {"Vzz_1e21_V_per_m2": -2.0, "asymmetry": 0.0, "isotope": "73Ge", "quadrupole_coupling_size_MHz": 9.5, "highest_NQR_line_MHz": 1.58}, "Sb": {"Vzz_1e21_V_per_m2": -23.8, "asymmetry": 0.0, "Vzz_axis": "along c", "isotope": "121Sb", "quadrupole_coupling_size_MHz": 313, "highest_NQR_line_MHz": 93.8}}}, "structure": {"cell": {"a": 5.161, "c": 8.334}, "sites": [["Zr", "1a", 0, 0, 0], ["Mn", "6n", 0.4981, 0.5019, 0.2435], ["Ge", "1c", "1/3", "2/3", 0], ["Ge", "1d", "1/3", "2/3", 0.5], ["Ge", "1e", "2/3", "1/3", 0], ["Ge", "2g", 0, 0, 0.3332], ["Sb", "1f", "2/3", "1/3", 0.5]], "relaxed_in": "r²SCAN", "starting_structure": "a calculated one, made by putting other elements into a structure from the Materials Project or the Crystallography Open Database and relaxing it with the learned potential PET-OMat"}, "ground_state": {"method": "r²SCAN", "program": "dft", "energy_above_hull_meV_per_atom": 66, "magnetic_order": "antiferromagnetic", "kind_of_order_is_decided_in_this_method": false}, "notes_on_the_results": {"notes": ["By Löwdin's projections, Sb's p orbital along the axis of Vzz holds 1.30 electrons, and the two across it 1.04 each on average. These counts move charge from anions to cations, so they compare only between sites with like neighbours, and to about 0.03 electron. In our tests such counts followed large changes of a gradient, but not always those of about 10%.", "At Zr, Mn, Ge1, Ge2, Ge3 and Ge4, a coarser mesh of k-points may change the gradient by up to a quarter, or by 0.04 × 10²¹ V/m² where it is small.", "The remaining notes are on the crystal's structure and ground state.", "The magnetic order is undecided, since the lowest states are too close to rank with confidence."]}, "run_times": {"this_property": ["r²SCAN single point with electric field gradients, 2 runs (26 atoms, spin-polarised): 65 s (192 k-points) and 80 s (300 k-points) on 16 vCPUs (AMD EPYC).", "r²SCAN single point (26 atoms, 300 k-points, spin-polarised): 2.0 min on 16 vCPUs (AMD EPYC).", "Together these used 70 vCPU-minutes."]}}